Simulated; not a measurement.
{"formula": "La3TaO7", "space_group": "Cmcm", "property": "Seebeck coefficient against doping and temperature", "of": {"carriers": "electrons"}, "method": {"name": "Boltzmann equation at a constant relaxation time, on HSE06's bands with spin–orbit coupling, as our own script fitted them to its levels and r²SCAN's", "program": "The DFT code and BoltzTraP2 26.3.1", "known_error": "In our only tests with gaps over 1 eV in r²SCAN, on three oxides and TiCoSb, whose gaps reach 2.2 eV, it fell short of all 14 measured coefficients, typically by a third."}, "notes": ["BoltzTraP2 interpolated the bands from 289 k-points that symmetry leaves distinct, and misses further points near the edges by about 1 meV.", "Each mass is that of one parabolic band with as many electrons and the same conductivity or Seebeck coefficient.", "While one sign of carrier conducts, the coefficient depends on how the relaxation time changes with energy, and not on its length. The second set of values has scattering in proportion to the density of states, which in doped crystals missed measurements by more, nearly always falling short, and sometimes had the wrong sign.", "The highest power factor is sought among the dopings of 10¹⁷ to 10²¹ per cm³ that give the coefficient the carriers' own sign, and leave the Fermi level within 0.5 eV of the gap.", "Doping only moves the Fermi level in the static crystal's bands, which is crude at 10²¹ per cm³. Phonon drag and polarons are left out, and whether the crystal can be so doped or so heated isn't calculated.", "The remaining notes are on the crystal's structure and ground state.", "In a wide-gap oxide of Ti, V, Nb, Ta, Mo or W, the gap in r²SCAN is typically 0 to 15% below the measured edge of absorption, by our tests."], "caution": "Some of these results are doubtful; see the notes after them.", "structure": {"cell": {"a": 11.198, "b": 7.58, "c": 7.778}, "sites": [["La", "4a", 0, 0, 0], ["La", "8g", 0.2269, 0.2982, 0.25], ["Ta", "4b", 0, 0.5, 0], ["O", "4c", 0, 0.4375, 0.25], ["O", "8g", 0.1301, 0.0246, 0.25], ["O", "16h", 0.1242, 0.315, 0.533]], "relaxed_in": "r²SCAN", "starting_structure": "a calculated one from the Materials Project"}, "values": {"net_doping_per_cm3": [1e+18, 1e+19, 1e+20, 1e+21], "seebeck_coefficient_microvolt_per_K": {"300 K": [-687, -489, -290, -95], "600 K": [-734, -536, -337, -134], "900 K": [-758, -560, -361, -158]}, "seebeck_coefficient_with_scattering_by_density_of_states_microvolt_per_K": {"300 K": [-687, -490, -296, -126], "600 K": [-763, -565, -366, -166], "900 K": [-781, -582, -383, -175]}, "seebeck_coefficient_by_axis_microvolt_per_K": {"a": {"300 K": [-624, -425, -225, -4], "600 K": [-657, -459, -258, -42], "900 K": [-692, -493, -294, -104]}, "b": {"300 K": [-629, -430, -230, -7], "600 K": [-659, -460, -260, -39], "900 K": [-686, -488, -288, -88]}, "c": {"300 K": [-693, -494, -296, -99], "600 K": [-738, -540, -341, -137], "900 K": [-761, -562, -363, -159]}}, "conductivity_over_relaxation_time_1e18_per_ohm_m_s": {"300 K": [0.015, 0.15, 1.4, 13], "600 K": [0.014, 0.14, 1.3, 13], "900 K": [0.013, 0.13, 1.3, 12]}, "conductivity_over_relaxation_time_by_axis_1e18_per_ohm_m_s": {"a": {"300 K": [0.002, 0.02, 0.19, 0.85], "600 K": [0.0011, 0.01, 0.099, 0.56], "900 K": [0.00071, 0.0071, 0.068, 0.45]}, "b": {"300 K": [0.0017, 0.017, 0.16, 0.78], "600 K": [0.00092, 0.0092, 0.088, 0.5], "900 K": [0.00062, 0.0062, 0.059, 0.39]}, "c": {"300 K": [0.04, 0.4, 4.0, 39], "600 K": [0.039, 0.39, 3.9, 38], "900 K": [0.037, 0.37, 3.7, 37]}}, "fermi_level_above_the_conduction_band_bottom_eV": {"300 K": [-0.15, -0.09, -0.03, 0.06], "600 K": [-0.34, -0.22, -0.1, 0.05], "900 K": [-0.54, -0.36, -0.18, 0.03]}, "conductivity_mass_in_electron_masses": {"300 K": [1.9, 1.9, 1.9, 2.1], "600 K": [2.1, 2.1, 2.1, 2.2], "900 K": [2.2, 2.2, 2.2, 2.3]}, "seebeck_mass_in_electron_masses": {"300 K": [4.5, 4.5, 4.4, 3.4], "600 K": [3.2, 3.2, 3.2, 2.6], "900 K": [2.6, 2.6, 2.6, 2.2]}, "highest_power_factor_over_relaxation_time_1e10_W_per_m_K2_s": {"300 K": 17, "600 K": 26, "900 K": 32}, "doping_at_that_power_factor_per_cm3": {"300 K": 4e+20, "600 K": 6e+20, "900 K": 7e+20}, "seebeck_coefficient_at_that_power_factor_microvolt_per_K": {"300 K": -175, "600 K": -182, "900 K": -185}, "gap_of_these_bands_eV": 5.0}, "ground_state": {"method": "r²SCAN", "program": "dft", "energy_above_hull_meV_per_atom": 0, "magnetic_order": "none"}, "notes_on_the_results": {"notes": ["The bands are r²SCAN's, corrected by a fit to HSE06's own levels at 38 k-points. Near the edges the fit misses a point that is left out of it by about 3 meV, on average.", "The bands have a gap of 5.00 eV, against a gap of 3.95 eV in r²SCAN with spin–orbit coupling. HSE06 places f bands only roughly, so these results would be unreliable if the narrow f bands of La lay near a band edge, which this calculation doesn't tell.", "Within 0.3 eV of their bottom, the conduction bands have minima at the zone-boundary point k = (0.5, 0.5, 0) (2 valleys). Here k is in the reciprocal axes of the conventional cell. Valleys with a barrier of under 15 meV between them count as one.", "The values without an axis are for grains of all orientations side by side. It can conduct under 5% as well along a and along b as it does at best, so the coefficient there is of little use."]}, "run_times": {"this_property": ["r²SCAN+SOC single point with band energies, 8 runs (22 atoms, 36 k-points): from 44 s (bands at 3 k-points) to 6.9 min (bands at 73 k-points) on 16 vCPUs, summing to 26 min.", "Gaussian-process model of a hybrid's correction to the bands, 3 runs: 3 s each on 4 vCPUs, summing to 9 s.", "HSE06+SOC single point with band energies, 5 runs (22 atoms, 3×3×3 k-mesh, bands at 6 k-points, light settings): 6.5 to 11 min each on 32 vCPUs (AMD EPYC), summing to 40 min.", "BoltzTraP2, band interpolation and Boltzmann transport (22 atoms, 23 bands, 289 irreducible k-points): 7 s on 4 vCPUs (AMD EPYC).", "BoltzTraP2, band interpolation and search for valleys (22 atoms, 23 bands, 289 irreducible k-points): 3 s on 4 vCPUs (AMD EPYC).", "Together these used 28 vCPU-hours."]}}